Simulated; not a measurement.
{"formula": "CdZnS2", "space_group": "P-4m2", "property": "point defect", "of": {"defect": "S on Zn's site"}, "method": {"name": "DD-RSH-CAM supercell at one k-point, with the atoms held where r²SCAN left them after a search in PBEsol, and corrected for its size", "program": "VASP 6.6.1, with our DFT code for the band gap and the permittivities, and pydefect 0.10.1 for the correction", "known_error": "This sort of defect wasn't checked systematically, but donors' levels deeper than 0.1 eV were 0.4 eV from measured ones on average, and anion vacancies' 0.2 eV."}, "notes": ["Charges from +4 to −2 were calculated, in a supercell of 48 atoms whose images lie 10.5 Å apart. There, at one k-point, VASP relaxed 23 defect structures with PBEsol, and then, with r²SCAN, the best at each charge that the defect held. A relaxation stops, often at its first step in the second functional, once it is predicted to gain under 4 meV more in the first or 8 meV in the second, and that gain is counted. One that runs out of steps may have up to 50 meV left. The size correction (after Kumagai and Oba) uses a static permittivity of 8.8 to 9.1 by axis.", "Only the nearest neighbours are listed, so longer bonds may be left out.", "The remaining notes are on the crystal's structure and ground state.", "The gap in r²SCAN is typically 20 to 30% too narrow, by our tests."], "caution": "Some of these results are doubtful; see the notes after them.", "values": {"host_band_gap_eV": 3.15, "stable_charges": [3, 2, 1, 0, -1, -2], "transition_levels": [{"charges": "+3/+2", "above_valence_band_eV": 0.11, "below_conduction_band_eV": 3.05}, {"charges": "+2/+1", "above_valence_band_eV": 0.46, "below_conduction_band_eV": 2.69}, {"charges": "+1/0", "above_valence_band_eV": 1.12, "below_conduction_band_eV": 2.04}, {"charges": "0/-1", "above_valence_band_eV": 2.2, "below_conduction_band_eV": 0.95}, {"charges": "-1/-2", "above_valence_band_eV": 2.29, "below_conduction_band_eV": 0.87}]}, "structure": {"cell": {"a": 3.953, "c": 5.709}, "sites": [["Cd", "1a", 0, 0, 0], ["Zn", "1c", 0.5, 0.5, 0.5], ["S", "2g", 0, 0.5, 0.276]], "relaxed_in": "r²SCAN", "starting_structure": "a calculated one from the Materials Project"}, "ground_state": {"method": "r²SCAN", "program": "our DFT code", "energy_above_hull_meV_per_atom": 20, "magnetic_order": "none"}, "notes_on_the_results": {"notes": ["VASP then ran DD-RSH-CAM on six of the defect's structures and on the perfect cell, with the atoms held. Those are the states that were stable in r²SCAN or might become so, and the hybrid hasn't tested any other charge. The valence-band top is the perfect cell's highest level, moved by r²SCAN's step from its k-point to the true top, and the gap of 3.2 eV is DD-RSH-CAM's by our DFT code. DD-RSH-CAM's share of exact exchange falls from 100% at short range to 18% at long range, which is the inverse of the crystal's electronic permittivity, and is half way between at 0.4 Å.", "As the Fermi level rises through the gap, the defect's charge goes from +3 to +2, then +1, then 0, then −1, then −2. (+3/+2) lies 0.11 eV above the valence-band top and 3.05 eV below the conduction-band bottom. (+2/+1) lies 0.46 eV above the valence-band top and 2.69 eV below the conduction-band bottom. (+1/0) lies 1.12 eV above the valence-band top and 2.04 eV below the conduction-band bottom. (0/−1) lies 2.20 eV above the valence-band top and 0.95 eV below the conduction-band bottom. (−1/−2) lies 2.29 eV above the valence-band top and 0.87 eV below the conduction-band bottom.", "Counting from the valence-band top, the study from r²SCAN's energies, in HSE06's gap of 2.5 eV, has (+2/+1) at 0.09 eV; (+1/0) at 0.69 eV; (0/−1) at 1.77 eV; (−1/−2) at 1.83 eV. That puts (+2/+1) 2.45 eV, (+1/0) 1.85 eV, (0/−1) 0.77 eV and (−1/−2) 0.71 eV below HSE06's conduction-band bottom.", "At a charge of +3, with one unpaired electron and 71% of the atoms' spin on one S, it has 3 S at 2.05 to 2.10 Å, where Zn had 4 S at 2.35 Å. At a charge of +2, it has 3 S at 2.10 to 2.23 Å, where Zn had 4 S at 2.35 Å. At a charge of +1, with one unpaired electron and 82% of the atoms' spin on three S, it has 2 S at 2.10 Å, where Zn had 4 S at 2.35 Å, and lies 0.5 Å off the site. At a charge of 0, it has 3 S at 2.14 to 2.47 Å, where Zn had 4 S at 2.35 Å, and lies 0.8 Å off the site. At a charge of −1, with one unpaired electron and 62% of the atoms' spin on one S, it has 1 S at 2.12 Å, where Zn had 4 S at 2.35 Å, and lies 1.2 Å off the site, and one S atom has moved 0.7 Å away from the defect's site.", "At a charge of +2, DD-RSH-CAM leaves a force of 1.1 eV/Å, net of any in the perfect cell, on an atom, so that state might gain up to some tenths of an eV by relaxing.", "So near the valence-band top, and at so high a charge, (+3/+2) may not lie in the gap at all, given the error of the correction for the cell's size.", "The charge −1 is stable by only 0.04 eV, which is within this method's error, so it may not be stable at all. The level (+3/+2) lies so near the valence-band top that the charge +3 may not be stable.", "The remaining notes are on the crystal's structure and ground state.", "Another structure of this formula, one built by analogy in space group I-42d, lies 12 meV per atom below the crystal."]}, "run_times": {"this_property": ["Our DFT code, r²SCAN DFPT permittivity and Born charges with their ground state (4 atoms, 150 k-points, 600-point k-mesh for the field's response in a reduced basis): 75 s on 4 vCPUs (Intel Xeon).", "Our DFT code, RPA@r²SCAN dielectric matrix at one q-point with its ground state (4 atoms, 4 k-points, 801 empty bands, 150 eV screening cutoff): 10 s on 4 vCPUs (Intel Xeon).", "Our DFT code, DD-RSH-CAM single point (4 atoms, 108 k-points): 38 s on 16 vCPUs (Intel Xeon).", "Our DFT code, r²SCAN single point (4 atoms, 96 k-points): 2 s on 4 vCPUs (Intel Xeon).", "Our DFT code, HSE06 single point (4 atoms, 108 k-points): 6 s on 16 vCPUs (Intel Xeon).", "Our DFT code, r²SCAN single point with band energies (4 atoms, 216 k-points, bands at 4 k-points): 4 s on 4 vCPUs (Intel Xeon).", "Our DFT code, r²SCAN DFPT Γ-point phonons, permittivity and Born charges with their ground state (4 atoms, 150 k-points, 600-point k-mesh for the field's response in a reduced basis): 1.7 min on 4 vCPUs (Intel Xeon).", "pydefect, finite-size charge corrections, 29 runs: 1 to 4 s each on 4 vCPUs, summing to 74 s.", "Its runs, timed or not, include those on the perfect crystal, and the semilocal search for the defect's structures."]}}